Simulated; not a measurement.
{"property": "hyperfine couplings of a paramagnetic defect, as ESR and ENDOR would see them", "host": "quartz-type GeO₂", "formula": "GeO2", "defect": "B on a site of Ge", "symbol": "B_Ge", "charge": 1, "spin_S": "1", "method": "Every coupling is calculated by DFT, and not measured, in the plane-wave PAW program VASP 6.6.1 (a patched build), with the tensors as in Szász, Hornos, Marsman and Gali (Phys. Rev. B 88, 075202). Each is under its method's name: the screened hybrid HSE06; DD-PBE0, an unscreened hybrid with a share of 1/ε∞ = 0.339 of exact exchange (with ε∞ from r²SCAN in our DFT code); the meta-GGA r²SCAN; or the GGA PBEsol. With less exact exchange a trapped carrier tends to spread further. The cell has 126 sites, on r²SCAN's lattice from our DFT code, with the Γ point alone, a cutoff of 400 eV and the PAW files B, Ge_d_GW and O. The starting structure and the spin came from an earlier search over sites, shapes and spins, in r²SCAN and HSE06 in our DFT code. HSE06 relaxed it at that spin, aiming at forces under 0.05 eV/Å. Each method was then made self-consistent at that one structure and spin, from HSE06's orbitals. The contact term includes VASP's perturbative term for the core's polarisation at B and O, which VASP finds with a GGA's potential in every method. It leaves out the frozen core's polarisation at Ge. No zero-field splitting is given, since this method can't give one for spins on heavier atoms or on separate anions. The calculation is scalar-relativistic, with no spin–orbit coupling, and so has no g shift and no orbital term. It has no vibrations either. Nuclear spins, moments and abundances are from EasySpin's table, after Stone (IAEA INDC(NDS)-0658 and 0650).", "lab_check": "For nuclei other than transition-metal guests' own, the method passed its check against 73 measured couplings of 45 centres: HSE06's median error in a coupling's size was 7%, with 65 within 30%. DD-PBE0's was 7%, r²SCAN's 10% and PBEsol's 19%. HSE06's median error in 16 measured quadrupole couplings' sizes was 8%, and 58 of 71 centres had the point group of their source's model. Signs weren't checked, and many of the measured values were read from abstracts or from others' tables. Another 8 measured centres have no finished calculation.", "known_error": "In tests in HSE06 on a few centres, the largest coupling of the atom with the most spin changed by up to 7% in a cell twice as large (5 centres, in SiC, AlN, Si₃N₄ and HfO₂), by up to 3% with a higher cutoff and finer grids (9 centres), and by under 1% when relaxed further (10). In the first two of those tests, weaker couplings changed by up to 11% and 6%. All of those were at the Γ point. For five more centres in smaller cells of InGaZnO₄, In₂O₃ and ZnO, three of them at a mean-value point, the higher cutoff and finer grids changed none by over 4%. In narrower gaps the spin reaches further, and the errors are larger: for Se⁺ in Si, in PBEsol, 512 sites on a mesh changed the nearest Si's coupling by about 20%, and a weaker one by over a factor of two. Each PAW file was tested on a few small radicals or free ions, against all-electron X2C in PySCF in the same functional, with the coupling's operator by our own code. Each isotope below has VASP's error in a for the worst test with s-like spin, and for the worst with pure p or d spin, whose a comes from polarisation alone, where there was such a test. Those errors are percentages of the all-electron HSE06 value, and a positive one lies on the side away from zero. With p or d spin, much of r²SCAN's and PBEsol's difference from HSE06 in a is this error in the core's treatment, so b and the atoms' spins compare the functionals more fairly. The field gradients weren't tested in that way. Quadrupole couplings of B, Zn, Ga, Ge and In may be somewhat off. Searching 61 defects again, with three times the random moves, found a lower state at 7 of their 183 stable charges (4%).", "definitions": "Couplings are for H = S·A·I, with the state's whole spin S, and include the sign of the isotope's magnetic moment. The isotropic part a is the contact term. The axial part b is half of the dipolar principal value of largest size, so an axial tensor has a + 2b along its axis and a − b across it. At g = 2, 28.0 MHz splits a line by 1 mT. Vzz is the electric field gradient's principal value of largest size, and η is |Vxx − Vyy|/|Vzz|. In the methods other than HSE06, b and Vzz are from the principal values whose axes lie nearest to HSE06's. An atom's spin is the net spin, in electrons, of all the space that is nearer to it than to any other atom, so a vacancy's is shared among its neighbours. The parts by angular momentum are those within its PAW sphere, which misses much of a diffuse orbital and can take in some of a neighbour's. Places are in Å from the defect's middle. They and the axes are in the Cartesian frame of the primitive cell below. A small v is a vacancy.", "notes": ["The search met a lower state, at this charge or another, in which the host had rearranged further or another defect had formed. That state wasn't taken as a start."], "structure_in_HSE06": {"in_words": "One B lies on a 4-fold site of Ge, with 4 O at 1.38 to 1.56 Å.", "atoms_as_element_x_y_z_spin": ["B 0.00 0.00 0.00 -0.03", "O -0.88 0.98 -0.41 0.08", "O 0.93 -0.50 -0.98 0.45", "O 0.89 0.30 1.14 0.57", "O -0.85 -1.22 0.48 0.87"]}, "spin_on_all_atoms_by_element": {"HSE06": {"B": -0.04, "Ge": -0.02, "O": 2.06}, "DD-PBE0": {"B": -0.04, "Ge": -0.02, "O": 2.06}, "r²SCAN": {"B": -0.04, "Ge": -0.03, "O": 2.07}, "PBEsol": {"B": -0.02, "Ge": -0.02, "O": 2.05}}, "isotopes": {"¹¹B": {"I": "3/2", "γ/2π_MHz/T": 13.663, "Q_barn": 0.04059, "natural_abundance_percent": 80.1, "tests_on_radicals": {"with s-like spin": {"all_electron_a_in_HSE06_MHz": 375, "VASP's_error_percent": {"HSE06": 1, "r²SCAN": 2, "PBEsol": 4}}, "with pure p spin": {"all_electron_a_in_HSE06_MHz": -22.0, "VASP's_error_percent": {"HSE06": 99, "r²SCAN": -81, "PBEsol": 5}}, "VASP's_error_in_b_in_HSE06_percent": 2}}, "¹⁷O": {"I": "5/2", "γ/2π_MHz/T": -5.774, "Q_barn": -0.0256, "natural_abundance_percent": 0.038, "tests_on_radicals": {"with s-like spin": {"all_electron_a_in_HSE06_MHz": -275, "VASP's_error_percent": {"HSE06": 3, "r²SCAN": 15, "PBEsol": 6}}, "with pure p spin": {"all_electron_a_in_HSE06_MHz": -58.8, "VASP's_error_percent": {"HSE06": 5, "r²SCAN": 69, "PBEsol": 19}}, "VASP's_error_in_b_in_HSE06_percent": 2}}, "⁷³Ge": {"I": "9/2", "γ/2π_MHz/T": -1.49, "Q_barn": -0.19, "natural_abundance_percent": 7.73, "tests_on_radicals": {"with s-like spin": {"all_electron_a_in_HSE06_MHz": -209, "VASP's_error_percent": {"HSE06": -3, "r²SCAN": -4, "PBEsol": 0}}, "with pure p spin": {"all_electron_a_in_HSE06_MHz": -60.2, "VASP's_error_percent": {"HSE06": -12, "r²SCAN": -18, "PBEsol": 1}}, "VASP's_error_in_b_in_HSE06_percent": -1}}}, "about_the_shells": "No symmetry was imposed on the runs. The approximate point group has those of the crystal's operations that keep the nearby atoms within 0.07 Å (0.2 Å in a flexible network, if its bonds match), and the main spins and their couplings within 15%, in HSE06 or on a mesh if one was run. Spins and tensors are averaged over it, since the supercell and its k-point often have less symmetry than the defect. Where they split like nuclei by more than that, the group found is too low. A shell is the nuclei of one element that lie about as far from the defect's middle and whose principal values match within about 5% of the largest, by symmetry or by chance. Its values are their mean, and its place, neighbours and axis are those of one of them. Only the defect's own atoms, those with the most spin and the most strongly coupled are given, and none that lies nearly as close to the defect's image in the next cell. The values are for one frozen structure, whose spin can be gathered on fewer atoms than ESR finds. A real centre that hops or tunnels between like distortions shows their average, and one on another of the host's sites may differ.", "approximate_point_group": "C1", "shells": [{"nucleus": "¹¹B", "count": 1, "role": "the defect's own", "place_Å": "0.00 0.00 0.00", "from_the_nearest_atom_with_the_most_spin_Å": 1.56, "neighbours": "4 O at 1.38 to 1.56 Å", "spin_on_each_atom": {"HSE06": -0.035, "DD-PBE0": -0.037, "r²SCAN": -0.036, "PBEsol": -0.023}, "spin_in_its_sphere_in_HSE06": {"s": -0.009, "p": -0.029}, "isotropic_a_MHz": {"HSE06": -18.7, "DD-PBE0": -20.1, "r²SCAN": -19.9, "PBEsol": -14.6}, "core's_part_of_a_in_HSE06_MHz": 2.02, "axial_b_MHz": {"HSE06": 0.85, "DD-PBE0": 0.93, "r²SCAN": 0.67, "PBEsol": 0.51}, "principal_values_in_HSE06_MHz": [-20.3, -18.8, -17.0], "quadrupole_coupling_eQVzz/h_MHz": {"HSE06": -1.36, "DD-PBE0": -1.46, "r²SCAN": -1.26, "PBEsol": -1.02}, "η_in_HSE06": 0.79}, {"nucleus": "¹⁷O", "count": 1, "role": "the one with the most spin in HSE06", "place_Å": "-0.85 -1.22 0.48", "neighbours": "1 B at 1.56 Å and 1 Ge at 1.90 Å", "spin_on_each_atom": {"HSE06": 0.871, "DD-PBE0": 0.911, "r²SCAN": 0.781, "PBEsol": 0.63}, "spin_in_its_sphere_in_HSE06": {"s": 0.013, "p": 0.702}, "isotropic_a_MHz": {"HSE06": -27.1, "DD-PBE0": -32.0, "r²SCAN": -47.2, "PBEsol": -10.1}, "core's_part_of_a_in_HSE06_MHz": 56.2, "axial_b_MHz": {"HSE06": -64.4, "DD-PBE0": -67.2, "r²SCAN": -57.2, "PBEsol": -39.3}, "principal_values_in_HSE06_MHz": [-156, 38.2, 36.4], "axis_of_b_in_HSE06": "0.68 -0.60 -0.42", "quadrupole_coupling_eQVzz/h_MHz": {"HSE06": -12.3, "DD-PBE0": -13.2, "r²SCAN": -10.2, "PBEsol": -5.13}, "η_in_HSE06": 0.92}, {"nucleus": "¹⁷O", "count": 1, "place_Å": "0.89 0.30 1.14", "from_the_nearest_atom_with_the_most_spin_Å": 2.4, "neighbours": "1 B at 1.48 Å and 1 Ge at 1.83 Å", "spin_on_each_atom": {"HSE06": 0.566, "DD-PBE0": 0.611, "r²SCAN": 0.508, "PBEsol": 0.45}, "spin_in_its_sphere_in_HSE06": {"s": 0.01, "p": 0.472}, "isotropic_a_MHz": {"HSE06": -22.0, "DD-PBE0": -27.2, "r²SCAN": -30.3, "PBEsol": -6.28}, "core's_part_of_a_in_HSE06_MHz": 38.3, "axial_b_MHz": {"HSE06": -44.9, "DD-PBE0": -48.6, "r²SCAN": -40.0, "PBEsol": -33.5}, "principal_values_in_HSE06_MHz": [-112, 23.6, 22.2], "axis_of_b_in_HSE06": "0.72 -0.20 -0.67", "quadrupole_coupling_eQVzz/h_MHz": {"HSE06": 8.66, "DD-PBE0": 9.22, "r²SCAN": 7.8, "PBEsol": 6.7}, "η_in_HSE06": 0.7}, {"nucleus": "¹⁷O", "count": 1, "place_Å": "0.93 -0.50 -0.98", "from_the_nearest_atom_with_the_most_spin_Å": 2.41, "neighbours": "1 B at 1.44 Å and 1 Ge at 1.81 Å", "spin_on_each_atom": {"HSE06": 0.448, "DD-PBE0": 0.418, "r²SCAN": 0.452, "PBEsol": 0.435}, "spin_in_its_sphere_in_HSE06": {"s": 0.008, "p": 0.386}, "isotropic_a_MHz": {"HSE06": -16.9, "DD-PBE0": -20.7, "r²SCAN": -25.0, "PBEsol": -8.36}, "core's_part_of_a_in_HSE06_MHz": 32.0, "axial_b_MHz": {"HSE06": -27.3, "DD-PBE0": -26.9, "r²SCAN": -23.8, "PBEsol": -18.8}, "principal_values_in_HSE06_MHz": [-71.5, 20.7, 0.1], "axis_of_b_in_HSE06": "0.52 -0.04 0.85", "quadrupole_coupling_eQVzz/h_MHz": {"HSE06": 5.45, "DD-PBE0": 5.62, "r²SCAN": 4.49, "PBEsol": 3.63}, "η_in_HSE06": 0.98}, {"nucleus": "¹⁷O", "count": 1, "place_Å": "-0.88 0.98 -0.41", "from_the_nearest_atom_with_the_most_spin_Å": 2.38, "neighbours": "1 B at 1.38 Å and 1 Ge at 1.76 Å", "spin_on_each_atom": {"HSE06": 0.076, "DD-PBE0": 0.052, "r²SCAN": 0.123, "PBEsol": 0.159}, "spin_in_its_sphere_in_HSE06": {"s": 0.002, "p": 0.069}, "isotropic_a_MHz": {"HSE06": -6.22, "DD-PBE0": -5.23, "r²SCAN": -10.3, "PBEsol": -5.91}, "core's_part_of_a_in_HSE06_MHz": 5.58, "axial_b_MHz": {"HSE06": 3.23, "DD-PBE0": 2.3, "r²SCAN": 5.03, "PBEsol": 6.12}, "principal_values_in_HSE06_MHz": [-12.0, -6.93, 0.25], "axis_of_b_in_HSE06": "0.76 -0.43 0.49", "quadrupole_coupling_eQVzz/h_MHz": {"HSE06": -7.2, "DD-PBE0": -7.47, "r²SCAN": -6.58, "PBEsol": -6.2}, "η_in_HSE06": 0.46}, {"nucleus": "⁷³Ge", "count": 1, "place_Å": "1.54 1.87 1.82", "from_the_nearest_atom_with_the_most_spin_Å": 4.13, "neighbours": "4 O at 1.72 to 1.83 Å", "spin_on_each_atom": {"HSE06": -0.007, "DD-PBE0": -0.008, "r²SCAN": -0.009, "PBEsol": -0.005}, "spin_in_its_sphere_in_HSE06": {"s": -0.004, "p": -0.009, "d": 0.003}, "isotropic_a_MHz": {"HSE06": 6.63, "DD-PBE0": 6.84, "r²SCAN": 7.01, "PBEsol": 5.7}, "axial_b_MHz": {"HSE06": -0.08, "DD-PBE0": -0.09, "r²SCAN": -0.11, "PBEsol": -0.07}, "principal_values_in_HSE06_MHz": [6.74, 6.68, 6.46], "axis_of_b_in_HSE06": "0.56 -0.38 0.74", "quadrupole_coupling_eQVzz/h_MHz": {"HSE06": -41.1, "DD-PBE0": -44.2, "r²SCAN": -35.4, "PBEsol": -30.7}, "η_in_HSE06": 0.49}, {"nucleus": "¹⁷O", "count": 1, "place_Å": "0.65 2.35 3.22", "from_the_nearest_atom_with_the_most_spin_Å": 4.74, "neighbours": "2 Ge at 1.73 to 1.75 Å", "spin_on_each_atom": {"HSE06": 0.033, "DD-PBE0": 0.028, "r²SCAN": 0.046, "PBEsol": 0.04}, "spin_in_its_sphere_in_HSE06": {"p": 0.03}, "isotropic_a_MHz": {"HSE06": 0.53, "DD-PBE0": 0.39, "r²SCAN": -0.97, "PBEsol": 0.21}, "core's_part_of_a_in_HSE06_MHz": 2.5, "axial_b_MHz": {"HSE06": -3.07, "DD-PBE0": -2.73, "r²SCAN": -4.0, "PBEsol": -3.31}, "principal_values_in_HSE06_MHz": [-5.62, 3.63, 3.57], "axis_of_b_in_HSE06": "0.15 0.77 0.62", "quadrupole_coupling_eQVzz/h_MHz": {"HSE06": -8.09, "DD-PBE0": -8.18, "r²SCAN": -7.68, "PBEsol": -7.72}, "η_in_HSE06": 0.53}, {"nucleus": "⁷³Ge", "count": 1, "place_Å": "1.54 -2.03 -1.73", "from_the_nearest_atom_with_the_most_spin_Å": 3.35, "neighbours": "4 O at 1.73 to 1.81 Å", "spin_on_each_atom": {"HSE06": -0.005, "DD-PBE0": -0.005, "r²SCAN": -0.006, "PBEsol": -0.003}, "spin_in_its_sphere_in_HSE06": {"s": -0.003, "p": -0.007, "d": 0.003}, "isotropic_a_MHz": {"HSE06": 5.24, "DD-PBE0": 4.99, "r²SCAN": 5.91, "PBEsol": 4.69}, "axial_b_MHz": {"HSE06": -0.06, "DD-PBE0": -0.06, "r²SCAN": -0.07, "PBEsol": -0.04}, "principal_values_in_HSE06_MHz": [5.34, 5.25, 5.13], "axis_of_b_in_HSE06": "0.70 0.23 -0.68", "quadrupole_coupling_eQVzz/h_MHz": {"HSE06": -37.1, "DD-PBE0": -37.5, "r²SCAN": -34.2, "PBEsol": -31.6}, "η_in_HSE06": 0.52}], "agreement_between_methods": {"about": "Each is against HSE06. The overlap is 1 − Σ|s − s′|/Σ(|s| + |s′|) over all atoms, and is 1 where their spins are the same. The counts and the mean are over the shells above that have a principal value of 5 MHz or more in HSE06, and the mean is of the changes' sizes, in the principal value whose axis lies nearest to that of HSE06's largest.", "DD-PBE0": {"overlap_of_the_atoms'_spins": 0.96, "shells_with_the_same_sign_of_a": "8 of 8", "same_strongest_shell": true, "mean_change_in_the_largest_principal_value_percent": 8}, "r²SCAN": {"overlap_of_the_atoms'_spins": 0.93, "shells_with_the_same_sign_of_a": "7 of 8", "same_strongest_shell": true, "mean_change_in_the_largest_principal_value_percent": 17}, "PBEsol": {"overlap_of_the_atoms'_spins": 0.82, "shells_with_the_same_sign_of_a": "8 of 8", "same_strongest_shell": true, "mean_change_in_the_largest_principal_value_percent": 27}}, "host_crystal": {"space_group": "P3_121", "primitive_cell_Å": ["4.9873 0.0000 0.0000", "-2.4936 4.3191 0.0000", "0.0000 0.0000 5.6746"], "supercell_matrix": [[0, 1, -2], [2, -1, 0], [-3, -2, 0]], "nearest_image_Å": 12.4}, "run_times": ["a rough start in PBEsol or PBEsol+U, an HSE06 relaxation, and the couplings in HSE06 and then in the three other methods, in VASP (126 atoms): 8,124 s on 16 vCPUs (AMD EPYC)."]}